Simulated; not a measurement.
{"formula": "Gd3Sb5O12", "space_group": "I-43m", "property": "shifts of the vibrations at Γ with pressure", "method": {"name": "harmonic modes at Γ, from force constants by displacements in r²SCAN, in cells with 2% less and more volume, with the shape and atoms relaxed, in the same magnetic order", "program": "The DFT code, with our own scripts for the modes and their slopes", "known_error": "We haven't tested a magnet's slopes against measurement, but in 14 insulators without moments, half of 62 measured slopes, all under 10 cm⁻¹ per GPa, were met within 0.4."}, "notes": ["A Grüneisen parameter is −d ln ν/d ln V, and a slope is that times the frequency over the bulk modulus, both at zero pressure and 0 K.", "In our tests, two codes' Grüneisen parameters differed by up to 0.15 for lines above 170 cm⁻¹, and mostly by up to 0.4 for those from 90 to 150, and none under 90 was compared. For a line near 90 cm⁻¹ that pressure softens fast, they were −5.9 and −4.4.", "Polar modes are taken at their transverse frequencies.", "The magnetic order lowers the symmetry, and so splits some lines. Their means are given.", "The values leave out spin–orbit coupling.", "The remaining notes are on the crystal's structure and ground state.", "The gap in r²SCAN is typically 20 to 30% too narrow, by our tests.", "r²SCAN can choose the wrong magnetic order, or give one to a crystal that really has none."], "caution": "The crystal's structure or ground state is in some doubt; see the notes after the results.", "structure": {"cell": {"a": 10.886}, "sites": [["Gd", "12d", 0.25, 0.5, 0], ["Sb", "8c", 0.244, 0.244, 0.244], ["Sb", "12e", 0.2817, 0, 0], ["O", "24g", 0.0991, 0.0991, 0.3947], ["O", "24g", 0.1389, 0.1389, 0.6628]], "relaxed_in": "r²SCAN", "starting_structure": "a measured one from the Crystallography Open Database"}, "values": {"highest_mode_slope_cm-1_per_GPa": 4.2, "highest_mode_gruneisen_parameter": 0.42, "least_gruneisen_parameter_of_modes_from_50_cm-1": 0.15, "modes": [{"frequency_cm-1": 61, "symmetry": "T1", "allowed_in": "neither Raman nor infrared", "gruneisen_parameter": 1.8, "slope_cm-1_per_GPa": 1.6, "kinetic_energy_and_motion": "Sb 53%, Gd 44%"}, {"frequency_cm-1": 73, "symmetry": "T1", "allowed_in": "neither Raman nor infrared", "gruneisen_parameter": 4.4, "slope_cm-1_per_GPa": 4.7, "kinetic_energy_and_motion": "Gd 71%, O 18%"}, {"frequency_cm-1": 74, "symmetry": "T2", "allowed_in": "Raman and infrared", "gruneisen_parameter": 1.8, "slope_cm-1_per_GPa": 1.9, "kinetic_energy_and_motion": "Sb 57%, Gd 34%; bends Sb₁₀O₂₄ groups"}, {"frequency_cm-1": 92, "symmetry": "T2", "allowed_in": "Raman and infrared", "gruneisen_parameter": 1.0, "slope_cm-1_per_GPa": 1.4, "kinetic_energy_and_motion": "Sb 47%, Gd 42%"}, {"frequency_cm-1": 98, "symmetry": "A2", "allowed_in": "neither Raman nor infrared", "gruneisen_parameter": 1.1, "slope_cm-1_per_GPa": 1.5, "kinetic_energy_and_motion": "Gd 92%"}, {"frequency_cm-1": 98, "symmetry": "T1", "allowed_in": "neither Raman nor infrared", "gruneisen_parameter": 0.9, "slope_cm-1_per_GPa": 1.2, "kinetic_energy_and_motion": "Sb 61%, Gd 34%"}, {"frequency_cm-1": 111, "symmetry": "E", "allowed_in": "Raman", "gruneisen_parameter": 0.5, "slope_cm-1_per_GPa": 0.9, "kinetic_energy_and_motion": "Sb 49%, Gd 39%; bends Sb₁₀O₂₄ groups"}, {"frequency_cm-1": 113, "symmetry": "T2", "allowed_in": "Raman and infrared", "gruneisen_parameter": 1.8, "slope_cm-1_per_GPa": 3.0, "kinetic_energy_and_motion": "Sb 65%, Gd 19%, O 16%; bends Sb₁₀O₂₄ groups"}, {"frequency_cm-1": 123, "symmetry": "E", "allowed_in": "Raman", "gruneisen_parameter": 1.1, "slope_cm-1_per_GPa": 1.9, "kinetic_energy_and_motion": "Sb 75%, O 25%; bends Sb₁₀O₂₄ groups"}, {"frequency_cm-1": 141, "symmetry": "T1", "allowed_in": "neither Raman nor infrared", "gruneisen_parameter": 0.5, "slope_cm-1_per_GPa": 1.1, "kinetic_energy_and_motion": "Sb 52%, O 25%, Gd 23%; bends Sb₁₀O₂₄ groups"}, {"frequency_cm-1": 142, "symmetry": "T2", "allowed_in": "Raman and infrared", "gruneisen_parameter": 1.1, "slope_cm-1_per_GPa": 2.4, "kinetic_energy_and_motion": "Sb 44%, Gd 35%, O 21%"}, {"frequency_cm-1": 145, "symmetry": "T1", "allowed_in": "neither Raman nor infrared", "gruneisen_parameter": 1.2, "slope_cm-1_per_GPa": 2.6, "kinetic_energy_and_motion": "Sb 70%, O 23%"}, {"frequency_cm-1": 146, "symmetry": "A1", "allowed_in": "Raman", "gruneisen_parameter": 1.0, "slope_cm-1_per_GPa": 2.1, "kinetic_energy_and_motion": "Sb 89%; bends Sb₁₀O₂₄ groups"}, {"frequency_cm-1": 149, "symmetry": "T2", "allowed_in": "Raman and infrared", "gruneisen_parameter": 1.1, "slope_cm-1_per_GPa": 2.4, "kinetic_energy_and_motion": "Sb 47%, O 28%, Gd 24%"}, {"frequency_cm-1": 165, "symmetry": "T2", "allowed_in": "Raman and infrared", "gruneisen_parameter": 0.8, "slope_cm-1_per_GPa": 2.0, "kinetic_energy_and_motion": "Sb 51%, Gd 37%"}, {"frequency_cm-1": 165, "symmetry": "A1", "allowed_in": "Raman", "gruneisen_parameter": 0.8, "slope_cm-1_per_GPa": 1.9, "kinetic_energy_and_motion": "Sb 91%; bends Sb₁₀O₂₄ groups"}, {"frequency_cm-1": 198, "symmetry": "T2", "allowed_in": "Raman and infrared", "gruneisen_parameter": 0.91, "slope_cm-1_per_GPa": 2.6, "kinetic_energy_and_motion": "Sb 48%, Gd 37%"}, {"frequency_cm-1": 209, "symmetry": "E", "allowed_in": "Raman", "gruneisen_parameter": 0.73, "slope_cm-1_per_GPa": 2.2, "kinetic_energy_and_motion": "Gd 54%, Sb 39%"}, {"frequency_cm-1": 216, "symmetry": "T1", "allowed_in": "neither Raman nor infrared", "gruneisen_parameter": 0.15, "slope_cm-1_per_GPa": 0.5, "kinetic_energy_and_motion": "O 91%; bends Sb₁₀O₂₄ groups"}, {"frequency_cm-1": 235, "symmetry": "T1", "allowed_in": "neither Raman nor infrared", "gruneisen_parameter": 1.0, "slope_cm-1_per_GPa": 3.5, "kinetic_energy_and_motion": "O 74%, Sb 16%; bends Sb₁₀O₂₄ groups"}, {"frequency_cm-1": 238, "symmetry": "A2", "allowed_in": "neither Raman nor infrared", "gruneisen_parameter": 1.37, "slope_cm-1_per_GPa": 4.8, "kinetic_energy_and_motion": "O 95%; bends Sb₁₀O₂₄ groups"}, {"frequency_cm-1": 241, "symmetry": "T2", "allowed_in": "Raman and infrared", "gruneisen_parameter": 0.28, "slope_cm-1_per_GPa": 1.0, "kinetic_energy_and_motion": "O 62%, Gd 21%, Sb 16%; bends Sb₁₀O₂₄ groups"}, {"frequency_cm-1": 247, "symmetry": "T1", "allowed_in": "neither Raman nor infrared", "gruneisen_parameter": 1.39, "slope_cm-1_per_GPa": 5.0, "kinetic_energy_and_motion": "O 86%; stretches Gd–O"}, {"frequency_cm-1": 252, "symmetry": "T2", "allowed_in": "Raman and infrared", "gruneisen_parameter": 0.69, "slope_cm-1_per_GPa": 2.5, "kinetic_energy_and_motion": "O 78%, Sb 18%; bends Sb₁₀O₂₄ groups"}, {"frequency_cm-1": 253, "symmetry": "E", "allowed_in": "Raman", "gruneisen_parameter": 0.49, "slope_cm-1_per_GPa": 1.8, "kinetic_energy_and_motion": "O 79%, Sb 18%; bends Sb₁₀O₂₄ groups"}, {"frequency_cm-1": 289, "symmetry": "E", "allowed_in": "Raman", "gruneisen_parameter": 0.56, "slope_cm-1_per_GPa": 2.4, "kinetic_energy_and_motion": "O 100%; bends Sb₁₀O₂₄ groups"}, {"frequency_cm-1": 290, "symmetry": "T2", "allowed_in": "Raman and infrared", "gruneisen_parameter": 0.76, "slope_cm-1_per_GPa": 3.2, "kinetic_energy_and_motion": "O 79%, Sb 16%"}, {"frequency_cm-1": 307, "symmetry": "T1", "allowed_in": "neither Raman nor infrared", "gruneisen_parameter": 0.89, "slope_cm-1_per_GPa": 4.0, "kinetic_energy_and_motion": "O 92%; bends Sb₁₀O₂₄ groups"}, {"frequency_cm-1": 313, "symmetry": "T2", "allowed_in": "Raman and infrared", "gruneisen_parameter": 0.87, "slope_cm-1_per_GPa": 4.0, "kinetic_energy_and_motion": "O 96%; bends Sb₁₀O₂₄ groups"}, {"frequency_cm-1": 330, "symmetry": "A1", "allowed_in": "Raman", "gruneisen_parameter": 0.22, "slope_cm-1_per_GPa": 1.0, "kinetic_energy_and_motion": "O 99%; bends Sb₁₀O₂₄ groups"}, {"frequency_cm-1": 338, "symmetry": "E", "allowed_in": "Raman", "gruneisen_parameter": 0.19, "slope_cm-1_per_GPa": 1.0, "kinetic_energy_and_motion": "O 92%; bends Sb₁₀O₂₄ groups"}, {"frequency_cm-1": 370, "symmetry": "A1", "allowed_in": "Raman", "gruneisen_parameter": 0.62, "slope_cm-1_per_GPa": 3.3, "kinetic_energy_and_motion": "O 93%; stretches Sb–O"}, {"frequency_cm-1": 371, "symmetry": "T2", "allowed_in": "Raman and infrared", "gruneisen_parameter": 0.76, "slope_cm-1_per_GPa": 4.1, "kinetic_energy_and_motion": "O 91%; stretches Sb–O"}, {"frequency_cm-1": 426, "symmetry": "T2", "allowed_in": "Raman and infrared", "gruneisen_parameter": 0.88, "slope_cm-1_per_GPa": 5.5, "kinetic_energy_and_motion": "O 94%; bends Sb₁₀O₂₄ groups"}, {"frequency_cm-1": 431, "symmetry": "T1", "allowed_in": "neither Raman nor infrared", "gruneisen_parameter": 0.97, "slope_cm-1_per_GPa": 6.1, "kinetic_energy_and_motion": "O 96%; stretches Gd–O"}, {"frequency_cm-1": 461, "symmetry": "A2", "allowed_in": "neither Raman nor infrared", "gruneisen_parameter": 0.97, "slope_cm-1_per_GPa": 6.5, "kinetic_energy_and_motion": "O 97%; bends Sb₁₀O₂₄ groups"}, {"frequency_cm-1": 465, "symmetry": "T1", "allowed_in": "neither Raman nor infrared", "gruneisen_parameter": 0.99, "slope_cm-1_per_GPa": 6.7, "kinetic_energy_and_motion": "O 99%; bends Sb₁₀O₂₄ groups"}, {"frequency_cm-1": 515, "symmetry": "E", "allowed_in": "Raman", "gruneisen_parameter": 0.77, "slope_cm-1_per_GPa": 5.8, "kinetic_energy_and_motion": "O 97%; bends Sb₁₀O₂₄ groups"}, {"frequency_cm-1": 539, "symmetry": "T2", "allowed_in": "Raman and infrared", "gruneisen_parameter": 0.71, "slope_cm-1_per_GPa": 5.6, "kinetic_energy_and_motion": "O 93%; stretches Sb–O"}, {"frequency_cm-1": 558, "symmetry": "T1", "allowed_in": "neither Raman nor infrared", "gruneisen_parameter": 0.88, "slope_cm-1_per_GPa": 7.2, "kinetic_energy_and_motion": "O 95%; stretches Sb–O antisymmetrically"}, {"frequency_cm-1": 573, "symmetry": "E", "allowed_in": "Raman", "gruneisen_parameter": 0.64, "slope_cm-1_per_GPa": 5.3, "kinetic_energy_and_motion": "O 95%; stretches Sb–O"}, {"frequency_cm-1": 576, "symmetry": "T2", "allowed_in": "Raman and infrared", "gruneisen_parameter": 0.6, "slope_cm-1_per_GPa": 5.1, "kinetic_energy_and_motion": "O 92%; stretches Sb–O antisymmetrically"}, {"frequency_cm-1": 612, "symmetry": "A1", "allowed_in": "Raman", "gruneisen_parameter": 0.51, "slope_cm-1_per_GPa": 4.6, "kinetic_energy_and_motion": "O 95%; stretches Sb–O"}, {"frequency_cm-1": 625, "symmetry": "T2", "allowed_in": "Raman and infrared", "gruneisen_parameter": 0.52, "slope_cm-1_per_GPa": 4.8, "kinetic_energy_and_motion": "O 94%; stretches Sb–O"}, {"frequency_cm-1": 641, "symmetry": "T1", "allowed_in": "neither Raman nor infrared", "gruneisen_parameter": 0.48, "slope_cm-1_per_GPa": 4.5, "kinetic_energy_and_motion": "O 92%; stretches Sb–O antisymmetrically"}, {"frequency_cm-1": 660, "symmetry": "E", "allowed_in": "Raman", "gruneisen_parameter": 0.41, "slope_cm-1_per_GPa": 3.9, "kinetic_energy_and_motion": "O 94%; stretches Sb–O"}, {"frequency_cm-1": 679, "symmetry": "T2", "allowed_in": "Raman and infrared", "gruneisen_parameter": 0.43, "slope_cm-1_per_GPa": 4.3, "kinetic_energy_and_motion": "O 94%; stretches Sb–O"}, {"frequency_cm-1": 680, "symmetry": "A1", "allowed_in": "Raman", "gruneisen_parameter": 0.42, "slope_cm-1_per_GPa": 4.2, "kinetic_energy_and_motion": "O 93%; stretches Sb–O"}], "bulk_modulus_GPa": 68}, "ground_state": {"method": "r²SCAN", "program": "dft", "energy_above_hull_meV_per_atom": 0, "magnetic_order": "ferrimagnetic", "kind_of_order_is_decided_in_this_method": false}, "notes_on_the_results": {"notes": ["A separate calculation of its harmonic spectrum, by frozen waves, found no imaginary mode at its own wavevectors.", "The remaining notes are on the crystal's structure and ground state.", "The magnetic order is undecided, since the lowest states are too close to rank with confidence."]}, "run_times": {"this_property": ["r²SCAN relaxation in a fixed cell, 5 runs (40 atoms, 4×4×4 k-mesh, spin-polarised): from 44 s (1 step) to 2.7 min (5 steps) on 16 vCPUs (AMD EPYC), summing to 9.4 min.", "r²SCAN finite-difference Γ-point phonons with their ground state, 3 runs (40 atoms, 3×3×3 k-mesh, spin-polarised): 30 to 40 min each on 16 vCPUs (Intel Xeon), summing to 1.8 h.", "Together these used 31 vCPU-hours."]}}